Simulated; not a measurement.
{"formula": "Ba2IrSnN", "space_group": "P4/mmm", "property": "orbital make-up of the electronic states", "method": {"name": "r²SCAN+rVV10, with Löwdin's projections of the states", "program": "our DFT code", "known_error": "In our tests on 61 crystals, our DFT code and VASP agreed within 0.05 eV on a centre and 1 point on a share nine times in ten, but another choice of orbitals often changes a share by 10 to 60% of itself, and typically moves a centre by 0.1 eV, or by 0.3 for an early metal's d and 0.7 for a metal's p."}, "notes": ["Our DFT code projects the states on free atoms' orbitals, made orthogonal by Löwdin's method, and our own script averages over energy, so counts and shares are approximate.", "A shell's centre is the mean energy of the middle 80% of its filled states, over all its element's atoms, and its marks are the means around their 10% and 90% points. Its count includes its share of the bonds, so a formally empty shell has one too.", "What a shell has below the lowest energy that is counted, as in the 2s bands of N, O and F, is left out, so its count can be short.", "Energies are from the Fermi level, and states are counted down to −12 eV, or −17 for Ba 5p and Sn 5s. A shell may have gaps between its marks, so its centre is a mean and needn't be a level. Weight in a distant band can pull a mark far out, and the centre too.", "Densities of states are of both spins, and are converged to about 5%, except beside narrow peaks and in dips. Those at the Fermi level are averaged over about 0.1 eV, so beside a steep edge they take in its tail.", "The rest of the states lies in shells that aren't named, such as most elements' outer s, or in no orbital, as between the atoms. Most metals' empty p shells aren't projected on, so their neighbours' counts and shares take in part of that weight.", "The empty d shell of Ba is projected on for the shares, and not for the counts.", "The d shell of Ba is wide enough to take in part of the neighbours' states, so its weight at the Fermi level can be too high.", "These states are calculated without spin–orbit coupling, which would split Ba 5p, Ir 5d and Sn 5p."], "structure": {"cell": {"a": 6.019, "c": 3.725}, "sites": [["Ba", "2e", 0, 0.5, 0.5], ["Ir", "1a", 0, 0, 0], ["Sn", "1c", 0.5, 0.5, 0], ["N", "1b", 0, 0, 0.5]], "relaxed_in": "r²SCAN+rVV10", "starting_structure": "a calculated one from the Alexandria database"}, "values": {"filled_shells": {"Ba 5p": {"electrons_per_atom": 6.0, "centre_eV": -13.44, "lower_mark_eV": -14.0, "upper_mark_eV": -12.9}, "Ir 5d": {"electrons_per_atom": 7.6, "centre_eV": -2.46, "lower_mark_eV": -5.6, "upper_mark_eV": -1.0}, "Sn 5s": {"electrons_per_atom": 1.8, "centre_eV": -6.7, "lower_mark_eV": -7.5, "upper_mark_eV": -5.4}, "Sn 5p": {"electrons_per_atom": 3.4, "centre_eV": -1.14, "lower_mark_eV": -2.4, "upper_mark_eV": -0.2}, "N 2p": {"electrons_per_atom": 4.1, "centre_eV": -4.58, "lower_mark_eV": -7.1, "upper_mark_eV": -2.0}}, "states_at_the_fermi_level_per_eV_per_atom": 0.66, "mean_states_per_eV_per_atom_in_ranges_from_the_fermi_level": {"−1.5 to 0 eV": 0.61, "−0.3 to 0 eV": 0.63, "0 to 0.3 eV": 0.54, "0 to 1.5 eV": 0.42}, "shares_at_the_fermi_level_percent": {"Sn 5p": 49, "Ir 5d": 20, "Ba 5d": 15, "N 2p": 7, "Sn 5s": 2, "the rest": 7}, "states_at_the_fermi_level_per_eV_per_atom_of_its_element": {"Ba 5d": 0.25, "Ir 5d": 0.67, "Sn 5s": 0.054, "Sn 5p": 1.6, "N 2p": 0.23}}, "ground_state": {"method": "r²SCAN+rVV10", "program": "our DFT code", "energy_above_hull_meV_per_atom": 145, "magnetic_order": "none"}, "notes_on_the_results": {"notes": ["Within 1.5 eV of the Fermi level the density of states, per eV and atom and averaged over about 0.1 eV, is highest (0.73) at −1.00 eV. It stays above half of that from −2.33 to +0.42 eV, which reaches beyond those 1.5 eV. Within 1.5 eV of the Fermi level it is lowest (0.31) at +0.80 eV."]}, "run_times": {"this_property": ["Our DFT code, r²SCAN+rVV10 single point with density of states, 2 runs (5 atoms, 360 k-points, 2,178-point k-mesh for the density of states): 53 to 54 s each on 4 vCPUs (Intel Xeon).", "Of these, the runs added for the analysis of the shells (methods run: r²SCAN+rVV10) used 3.5 vCPU-minutes.", "Of these, the runs added for the analysis of the Fermi level (methods run: r²SCAN+rVV10) used 3.6 vCPU-minutes.", "A calculation may also rest on runs that weren't added for it."]}}